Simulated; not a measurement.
{"formula": "Y2BiO2", "space_group": "I4/mmm", "property": "lattice thermal conductivity", "of": {"temperature_K": 600}, "method": {"name": "the phonons' Boltzmann equation with three-phonon, four-phonon and isotope scattering but none by electrons, and wave-like tunnelling between branches, on forces from r²SCAN", "program": "The DFT code, phono3py 4.13 and FourPhonon 1.3, with our own scripts for the force constants", "known_error": "In our test on six metals, against the lattice's part in published calculations that have the electrons' scattering, three came within 15% and three were about 2 to 4 times too high, and four carbides and nitrides that we checked for their high values were 4 to 9 times too high."}, "notes": ["The crystal is taken as perfectly ordered, and any mixing of its elements on one kind of site, as in a solid solution, would usually lower the conductivity, and greatly if their masses differ widely.", "The conductivity is a mean over directions, for the perfect lattice as it is at 0 K, whether or not that survives to this temperature.", "The force constants were fitted to the forces in 102 randomly displaced supercells, without the long-range forces of Born charges, which need a gap.", "In r²SCAN the crystal has no gap, or one of under 0.1 eV. Heat that electrons carry, which is most of a good metal's, is left out, and so is their scattering of phonons. In our test, InAs, InSb and black phosphorus, whose calculated gaps are under 0.1 eV, came within 13% of their measured conductivities. Cu, TiC and θ-TaN came within 15% of the lattice's part in published calculations that have that scattering, but W was 4 times as high. Al was about 2 to 3.5 times as high as published even without it.", "The strongest bonds set the cubic forces' share, which says little of a loosely held atom.", "The carriers' medians are weighted by the heat that each mode carries, and that of the free path needn't be the product of the other two. These medians follow whichever modes still carry the heat, so more scattering can raise them.", "The carriers' speed along a direction is only its part that way, and the figures that name no direction are of the mean.", "Branches are counted from the lowest at each wavevector.", "The phonons' mesh has 2,890 wavevectors, and a listed mode's share of the heat is that of all its equivalent wavevectors together. The modes nearest Γ also stand for the longer waves that the mesh misses, so their shares, and those of the lowest frequencies, depend on the mesh. The four-phonon rates are sampled at random, so the lifetime and share of a mode that is scattered mostly that way can be far off.", "Tunnelling between branches is in the conductivity, and is left out of the shares of the heat and of the medians. Tunnelling isn't calculated again for any figure in grains, with one isotope or without four-phonon scattering.", "The grains' walls are taken to scatter every phonon.", "The heat capacity and the diffusivity too are the vibrations' alone.", "The supercells' electrons are smeared by 0.2 eV, which weakens any anomaly that comes from the Fermi surface.", "Wavevectors q are in the reciprocal axes of the conventional cell.", "The vibrations are calculated without spin–orbit coupling, which can shift them with such heavy atoms."], "caution": "Some of these results are doubtful; see the notes after them.", "values": {"conductivity_W_per_m_K": 2.1, "conductivity_by_axis_W_per_m_K": {"a": 2.9, "b": 2.9, "c": 0.53}, "isotopically_pure_conductivity_W_per_m_K": 2.1, "conductivity_in_100_nm_grains_W_per_m_K": 2.0, "lattice_thermal_diffusivity_mm2_per_s": 1.1, "isochoric_heat_capacity_MJ_per_m3_K": 1.96, "heat_carriers": {"median_free_path_nm": 2.0, "median_speed_km_per_s": 2.5, "median_lifetime_ps": 0.74, "percent_of_heat_capacity_that_carries_half_the_heat": 17}, "heat_carriers_along_the_best_direction": {"median_speed_km_per_s": 2.2, "median_lifetime_ps": 0.69, "percent_of_heat_capacity_that_carries_half_the_heat": 11}, "heat_carriers_along_the_worst_direction": {"median_speed_km_per_s": 1.7, "median_lifetime_ps": 6.3, "percent_of_heat_capacity_that_carries_half_the_heat": 0.18}, "frequency_below_which_heat_is_carried_cm-1": {"50%": 161, "90%": 492}, "percent_of_heat_by_frequency_cm-1": {"0 to 100": 34, "100 to 200": 20, "200 to 300": 6, "300 to 400": 7, "400 to 500": 24, "500 to 600": 8}, "percent_of_heat_by_branch": {"1": 9, "2": 9, "3": 8, "4": 8, "5": 6, "6": 7, "7 to 15": 52}, "modes_that_carry_the_most_heat": [{"branch": 1, "at": "q = (1/17, 0, 1/5)", "equivalent_wavevectors": 8, "frequency_cm-1": 17, "speed_km_per_s": 2.2, "lifetime_ps": 27, "percent_of_heat": 1.3}, {"branch": 3, "at": "q = (0, 0, 1/5)", "equivalent_wavevectors": 2, "frequency_cm-1": 19, "speed_km_per_s": 3.7, "lifetime_ps": 28, "percent_of_heat": 1.1}, {"branch": 1, "at": "q = (1/17, 0, 0)", "equivalent_wavevectors": 4, "frequency_cm-1": 9, "speed_km_per_s": 1.8, "lifetime_ps": 49, "percent_of_heat": 0.9}, {"branch": 2, "at": "q = (1/17, 0, 1/5)", "equivalent_wavevectors": 8, "frequency_cm-1": 17, "speed_km_per_s": 2.4, "lifetime_ps": 15, "percent_of_heat": 0.9}, {"branch": 2, "at": "q = (1/17, 0, 0)", "equivalent_wavevectors": 4, "frequency_cm-1": 15, "speed_km_per_s": 2.7, "lifetime_ps": 18, "percent_of_heat": 0.7}, {"branch": 3, "at": "q = (1/17, 0, 1/5)", "equivalent_wavevectors": 8, "frequency_cm-1": 26, "speed_km_per_s": 3.3, "lifetime_ps": 6.2, "percent_of_heat": 0.7}, {"branch": 3, "at": "q = (1/17, 0, 0)", "equivalent_wavevectors": 4, "frequency_cm-1": 21, "speed_km_per_s": 3.5, "lifetime_ps": 8.6, "percent_of_heat": 0.6}, {"branch": 2, "at": "q = (1/17, 1/17, 1/5)", "equivalent_wavevectors": 8, "frequency_cm-1": 20, "speed_km_per_s": 2.4, "lifetime_ps": 12, "percent_of_heat": 0.6}], "heat_capacity_weighted_anharmonic_linewidth_percent_of_frequency": 6.0, "cubic_forces_at_classical_thermal_displacements_percent_of_harmonic": 20, "four_phonon_percent_of_heat_carrying_phonons_scattering": 18, "tunnelling_percent_of_conductivity": 6}, "structure": {"cell": {"a": 3.869, "c": 13.49}, "sites": [["Y", "4e", 0, 0, 0.3314], ["Bi", "2a", 0, 0, 0], ["O", "4d", 0, 0.5, 0.25]], "relaxed_in": "r²SCAN", "starting_structure": "a calculated one from the Materials Project"}, "ground_state": {"method": "r²SCAN", "program": "dft", "energy_above_hull_meV_per_atom": 0, "magnetic_order": "none"}, "notes_on_the_results": {"notes": ["The conductivity would be 33% higher without four-phonon scattering, and 7% lower in the relaxation-time approximation.", "Our own correction for the longest sound waves, which phono3py's mesh samples poorly, gives 3% of the conductivity.", "At 600 K its phonons are strongly damped. Heat then also shifts their frequencies, which is left out, and can change the value by a third or more.", "The fitted force constants give no imaginary phonon.", "Its harmonic spectrum, by frozen waves, leaves it unsettled whether any mode is imaginary. The lowest came out at 14i cm⁻¹ at q = (1/5, 1/5, 0)."]}, "run_times": {"this_property": ["Drawing of randomly displaced supercells: 1 s on 4 vCPUs (AMD EPYC).", "r²SCAN single point, 106 runs: from 7 s (20 atoms, 48 k-points) to 1.8 min (30 atoms, 36 k-points) on 16 vCPUs, summing to 46 min.", "phono3py and FourPhonon, phonon Boltzmann transport with three-phonon scattering and randomly sampled four-phonon processes, after a fit of force constants to given forces (5 atoms, 2,890 three-phonon q-points): 2.3 min on 16 vCPUs (AMD EPYC).", "Together these used 13 vCPU-hours."]}}